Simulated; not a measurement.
{"formula": "BaRh2Ge4S6", "space_group": "Pbca", "property": "orbital make-up of the electronic states", "method": {"name": "r²SCAN, with Löwdin's projections of the states", "program": "our DFT code", "known_error": "In our tests on 61 crystals, our DFT code and VASP agreed within 0.05 eV on a centre and 1 point on a share nine times in ten, but another choice of orbitals often changes a share by 10 to 60% of itself, and typically moves a centre by 0.1 eV, or by 0.3 for an early metal's d and 0.7 for a metal's p."}, "notes": ["Our DFT code projects the states on free atoms' orbitals, made orthogonal by Löwdin's method, and our own script averages over energy, so counts and shares are approximate.", "A shell's centre is the mean energy of the middle 80% of its filled states, over all its element's atoms, and its marks are the means around their 10% and 90% points. Its count includes its share of the bonds, so a formally empty shell has one too.", "Energies are from the valence-band top, and states are counted down to −12 eV, or −17 for Ba 5p, Ge 4s, Ge 4p and S 3p. A shell may have gaps between its marks, so its centre is a mean and needn't be a level. Weight in a distant band can pull a mark far out, and the centre too.", "The shares of the highest filled and the lowest empty state are means over any states that are degenerate with them. Those within 0.3 eV can differ, since a flatter band nearby can outweigh that state.", "The rest of the states lies in shells that aren't named, such as most elements' outer s, or in no orbital, as between the atoms. Most metals' empty p shells aren't projected on, so their neighbours' counts and shares take in part of that weight.", "The empty d shell of Ba is projected on for the shares, and not for the counts.", "The d shell of Ba is wide enough to take in part of the neighbours' states, so its weight in the filled states can be too high.", "These states are calculated without spin–orbit coupling, which would split Ba 5p.", "The remaining notes are on the crystal's structure and ground state.", "The gap in r²SCAN is typically 20 to 30% too narrow, by our tests."], "structure": {"cell": {"a": 5.93, "b": 29.333, "c": 5.989}, "sites": [["Ba", "4a", 0, 0, 0], ["Rh", "8c", 0.0126, 0.2005, 0.4953], ["Ge", "8c", 0.0815, 0.6234, 0.9187], ["Ge", "8c", 0.1101, 0.6841, 0.3799], ["S", "8c", 0.0041, 0.5516, 0.0044], ["S", "8c", 0.0119, 0.1135, 0.9625], ["S", "8c", 0.1258, 0.2233, 0.8813]], "relaxed_in": "r²SCAN", "starting_structure": "a measured one from the Crystallography Open Database"}, "values": {"filled_shells": {"Ba 5p": {"electrons_per_atom": 6.0, "centre_eV": -12.4, "lower_mark_eV": -13.2, "upper_mark_eV": -11.8}, "Rh 4d": {"electrons_per_atom": 8.2, "centre_eV": -2.17, "lower_mark_eV": -4.7, "upper_mark_eV": -0.8}, "Ge 4s": {"electrons_per_atom": 1.4, "centre_eV": -8.11, "lower_mark_eV": -13.4, "upper_mark_eV": -2.8}, "Ge 4p": {"electrons_per_atom": 2.2, "centre_eV": null, "lower_mark_eV": null, "upper_mark_eV": -0.9}, "S 3p": {"electrons_per_atom": 4.6, "centre_eV": -2.84, "lower_mark_eV": -6.3, "upper_mark_eV": -0.8}}, "shares_within_0.3_eV_of_the_valence_band_top_percent": {"S 3p": 48, "Ge 4p": 24, "Rh 4d": 21, "Ge 4s": 2, "Ba 5d": 1, "the rest": 4}, "shares_within_0.3_eV_of_the_conduction_band_bottom_percent": {"Rh 4d": 34, "S 3p": 27, "Ge 4s": 20, "Ge 4p": 8, "Ba 5d": 3, "the rest": 9}, "shares_of_the_highest_filled_state_percent": {"S 3p": 51, "Ge 4p": 30, "Rh 4d": 14, "Ge 4s": 1, "the rest": 4}, "shares_of_the_lowest_empty_state_percent": {"Rh 4d": 37, "S 3p": 23, "Ge 4s": 19, "Ge 4p": 7, "Ba 5d": 3, "the rest": 11}}, "ground_state": {"method": "r²SCAN", "program": "our DFT code", "energy_above_hull_meV_per_atom": 13, "magnetic_order": "none"}, "notes_on_the_results": {"notes": ["Part of Ge 4p lies far down, among the s bands, which pull its lower mark down to −12.2 eV, and can pull its centre too, which comes out at −4.21 eV, so neither is given as a value.", "The highest energy at which Ba 5p holds most of the states is −12.18 eV, with no empty range between that and the next filled states."]}, "run_times": {"this_property": ["Our DFT code, r²SCAN single point with density of states, 2 runs (52 atoms, 75 k-points, 300-point k-mesh for the density of states): 5.4 to 5.6 min each on 16 vCPUs (AMD EPYC).", "Of these, the runs added for the analysis of the shells (methods run: r²SCAN) used 90 vCPU-minutes.", "Of these, the runs added for the analysis of the band edges (methods run: r²SCAN) used 87 vCPU-minutes.", "A calculation may also rest on runs that weren't added for it."]}}